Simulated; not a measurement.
{"formula": "CaRu4Si2", "space_group": "Cmmm", "property": "Bader charges", "method": {"name": "r²SCAN, with Bader's analysis of the density", "program": "our DFT code", "known_error": "In our tests on over 100 crystals, our DFT code's and VASP's mean charges of an element differed by 0.01 e in the median, and by about 0.3 e at most, in perchlorates, where our DFT code's match a calculation with all the electrons."}, "notes": ["Sites are numbered by element in the order of the structure's list, and are given only where an element's atoms differ by 0.05 e or more.", "A Bader charge is not an oxidation state: in a salt it's usually smaller, and in an alloy it also counts how the atoms share the space.", "Our own script averages the atoms' charges, and gives any maximum of the density on a bond between two like atoms of a non-metal or metalloid to those atoms.", "Electrons between the atoms, as in an electride, count as an atom's unless the density has a maximum there."], "structure": {"cell": {"a": 3.97, "b": 13.975, "c": 3.946}, "sites": [["Ca", "2a", 0, 0, 0], ["Ru", "4i", 0, 0.3082, 0], ["Ru", "4j", 0, 0.1883, 0.5], ["Si", "4j", 0, 0.4121, 0.5]], "relaxed_in": "r²SCAN", "starting_structure": "a calculated one from the Alexandria database"}, "values": {"mean_charges_e": {"Ca": 1.39, "Ru": -0.3, "Si": -0.09}, "charges_of_unlike_sites_e": {"Ru1": -0.27, "Ru2": -0.33}, "mean_basin_volumes_Å3": {"Ca": 12.5, "Ru": 16.1, "Si": 16.2}}, "ground_state": {"method": "r²SCAN", "program": "our DFT code", "energy_above_hull_meV_per_atom": 72, "magnetic_order": "none"}, "run_times": {"this_property": ["Our DFT code, r²SCAN single point with Bader charges (7 atoms, 800 k-points): 33 s on 4 vCPUs (Intel Xeon)."]}}